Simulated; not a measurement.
{"formula": "Ca3GeO", "space_group": "Pm-3m", "property": "elastic stiffness", "method": {"name": "r²SCAN, from the stresses under strains of about 1% with the atoms relaxed, at 0 K", "program": "dft", "known_error": "In our tests of r²SCAN on semiconductors and insulators without moments, the bulk modulus was typically 6% from the measured one (167 crystals), and the shear modulus 4%, mostly too high (57)."}, "notes": ["The constants are the independent ones, in Voigt's notation.", "The first three moduli are a polycrystal's, as Hill's means of Reuss's and Voigt's bounds, and they give the sound speeds and the Debye temperature. The hydrostatic bulk modulus is a single crystal's, in the limit of zero pressure. The minimum conductivity is Cahill's estimate of what vibrations alone would carry in the same solid fully disordered, at high temperature, and isn't the crystal's.", "An elastically stable crystal can still have unstable vibrations.", "The remaining notes are on the crystal's structure and ground state.", "A measured crystal that otherwise matches it is reported with a distortion to a lower symmetry, which the calculated one lacks."], "caution": "The crystal's structure or ground state is in some doubt; see the notes after the results.", "structure": {"cell": {"a": 4.704}, "sites": [["Ca", "3c", 0, 0.5, 0.5], ["Ge", "1a", 0, 0, 0], ["O", "1b", 0.5, 0.5, 0.5]], "relaxed_in": "r²SCAN", "starting_structure": "a calculated one from the Materials Project"}, "values": {"bulk_modulus_GPa": 64.6, "shear_modulus_GPa": 55.6, "young_modulus_GPa": 130, "poisson_ratio": 0.17, "elastically_stable": true, "elastic_constants_GPa": {"C11": 141, "C12": 26.6, "C44": 54.7}, "density_g_per_cm3": 3.33, "hydrostatic_bulk_modulus_GPa": 64.6, "bulk_modulus_bounds_GPa": [64.6, 64.6], "shear_modulus_bounds_GPa": [55.6, 55.7], "universal_anisotropy_index": 0.01, "bulk_over_shear_modulus": 1.16, "young_moduli_along_x_y_z_GPa": [132, 132, 132], "linear_compressibilities_along_x_y_z_per_TPa": [5.15, 5.15, 5.15], "longitudinal_sound_speed_km_per_s": 6.45, "transverse_sound_speed_km_per_s": 4.09, "mean_sound_speed_km_per_s": 4.49, "debye_temperature_K": 486, "minimum_lattice_thermal_conductivity_W_per_m_K": 1.1}, "ground_state": {"method": "r²SCAN", "program": "dft", "energy_above_hull_meV_per_atom": 0, "magnetic_order": "none"}, "notes_on_the_results": {"notes": ["The remaining notes are on the crystal's structure and ground state.", "In r²SCAN, a gap as narrow as this crystal's is often half the real one, or less."]}, "run_times": {"this_property": ["r²SCAN relaxation in a fixed cell for the elastic constants, 2 runs (5 atoms, 15×15×15 k-mesh, 1 step): 10 s each on 16 vCPUs (AMD EPYC)."]}}